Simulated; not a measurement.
{"formula": "Mo2CrB2", "space_group": "P4/mbm", "property": "magnetic ground state among collinear orders", "method": {"name": "r²SCAN", "program": "dft", "known_error": "On metals of V to Ni other than oxides and halides in our tests, it told rightly whether a magnet has a net moment or is an antiferromagnet in 82 of 96, made strong magnets' net moments 14% too large on average, and gave moments to 13 of 22 that have no magnetic order. Its competing phases and elements may have used any of our builds. Put on one zero, their energies agreed within 0.13 meV per atom in nine of ten, but about one magnetic run in fifty ended in another state."}, "notes": ["The moments are spins alone, and a site's is that within a sphere whose radius is about 0.4 of its atom's shortest bond.", "Plain r²SCAN's moments in the antiferromagnetic metals that we tested were about right where the measured ones are large, but 1 to 2 μB too high where those are about 2 μB or less. Plain r²SCAN also gives moments, small or large, to many metals that have no magnetic order."], "caution": "Some of these results are doubtful; see the notes after them.", "structure": {"cell": {"a": 5.829, "c": 3.107}, "sites": [["Mo", "4g", 0.1775, 0.6775, 0], ["Cr", "2b", 0, 0, 0.5], ["B", "4h", 0.3866, 0.8866, 0.5]], "relaxed_in": "r²SCAN", "starting_structure": "a calculated one from the Materials Project"}, "values": {"magnetic_order": "antiferromagnetic", "kind_of_order_is_decided_in_this_method": true, "net_moment_μB_per_formula_unit": 0.0, "site_moments_μB": {"Mo": [0.04, -0.04], "Cr": [1.1, -1.1]}, "list_of_orders": [{"order": "the ground state's order (spins opposed in none of the Cr–Cr pairs at 3.11 Å, half at 4.11 Å and half at 5.81 Å)", "energy_meV_per_magnetic_atom": -22}, {"order": "spins opposed in half of the Cr–Cr pairs at 3.11 Å, half at 4.11 Å and all at 5.81 Å", "energy_meV_per_magnetic_atom": -22}, {"order": "spins opposed in none of the Cr–Cr pairs at 3.11 Å, half at 4.11 Å and all at 5.81 Å", "energy_meV_per_magnetic_atom": -20}, {"order": "spins opposed in all of the Cr–Cr pairs at 3.11 Å, all at 4.11 Å and none at 5.81 Å", "energy_meV_per_magnetic_atom": -18.5}, {"order": "parallel spins (0.1 μB on Cr)", "energy_meV_per_magnetic_atom": 0}]}, "ground_state": {"method": "r²SCAN", "program": "dft", "energy_above_hull_meV_per_atom": 0}, "notes_on_the_results": {"notes": ["By their coarse meshes of k-points, the list's energies can be several meV off.", "Spins are parallel out to 3.11 Å, and opposed in half of the Cr–Cr pairs at 4.12 Å and in half at 5.16 Å. The spins form (100) layers 2.9 Å apart, two up and two down.", "This is the lowest state found from 16 collinear starts. The list's distances and energies, per Cr, are from rougher runs with fewer k-points, on the structure relaxed from parallel spins. With the two compared states relaxed and with the full k-points, this state lies 25 meV per Cr below the state without moments. The list leaves out further states, from −16.5 up."]}}